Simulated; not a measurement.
{"fragment": "Ru(EtCp)(dmpd)", "formula": "RuC14H20", "covered_by": "H*, 8 in the cell, or 5.0 a nm²", "abbreviations": {"dmpd": "2,4-dimethylpentadienyl, C7H11", "EtCp": "ethylcyclopentadienyl, C7H9"}, "face": "Ru(0001)", "about": "Part of a network of reactions for the thermal atomic layer deposition of Ru on itself. The slab was cut from the crystal at rev-vdW-DF2's lattice (a = 2.711, c = 4.276 Å), and is 6.4 Å thick, with its lowest 50% of atoms held. In rev-vdW-DF2's tests of this slab with Cl, CO and an adatom, a finer k-mesh than the energies' moved an energy of adsorption by up to 0.01 eV (0.5%), a wider cell (where the site was the same) by 0.01 eV (0.6%), and more held layers by 0.07 eV (3.3%), where the percentages are of those energies' mean size.", "method": "Plane-wave PAW DFT in our DFT code. rev-vdW-DF2 made the structures and vibrations, from starts that learned potentials proposed, and r²SCAN+rVV10, optB88-vdW and RPBE are single points on those structures. optB88-vdW is close kin to rev-vdW-DF2, so their agreement shows little. RPBE has no dispersion, so it binds large fragments too weakly, to the slab and to each other. A star marks what is adsorbed. Energies are electronic, with no zero-point energy unless they say so. PET-MAD ran with D3 dispersion. The slab is Ru100, with its lowest 50 atoms held, in a cell of 1.59 nm² by 27.5 Å, with a dipole correction. Its k-mesh is 2×2 shifted for structures and 3×3 shifted for energies, which are extrapolated from a Gaussian smearing of 0.2 eV. Each energy had a search for lower electronic states. rev-vdW-DF2's also tested for a magnet, and the other methods have spin only where it found one. In a bond or a structure the slab's atoms are marked (s) and the layer's (l), and z is from the slab's highest atom under the layer alone. Atoms count as bonded within 1.22 times the sum of their covalent radii plus 0.1 Å, and hollows of different stacking aren't told apart. Wavenumbers are with the slab held still, so by the reduced mass the stretch of a bond to one of its atoms is too low, by up to about half where that atom is much the lighter. The layer is held still too, so the stretch of a heavy atom's bond to one of its light atoms can be several times too low. The layer's copies are spectators, and whatever the equation names is added to them. Every structure has that same count, which stay whole on the slab but are arranged anew, and its energy is taken against the layer alone, as its own search arranged it, which needn't be the lowest way. What is added can squeeze the spectators into the rest of a small cell, which can cost more than on a wide face at this coverage. Only a metal atom that is added, bare or in a complex, may bond to spectators, and not if one of its ligands is their like. Any other bond to one counts as another species, and so as another step. Whether such a layer would form, or last at a process's temperature, isn't tested here.", "the_layer_alone_in_rev-vdW-DF2": {"copies_by_their_bonds": {"H to 3 Ru": 8}}, "known_errors": ["Against 9 binding energies of H, O and small molecules on Ru, Rh and Ir, derived from measurements, the mean absolute error was 0.33 eV (29% of the mean size) in rev-vdW-DF2, 0.49 (43%) in r²SCAN+rVV10, 0.33 (29%) in optB88-vdW and 0.29 (25%) in RPBE. In rev-vdW-DF2, all of them were too strong. RPBE's error is mostly that of NH₃ and two alkanes, which it binds too weakly or not at all. In rev-vdW-DF2, 7 differences between them of over 0.2 eV (0.61 on average) were 25% off, and 100% had the right sign. So rev-vdW-DF2 missed our pass mark (0.2 eV and 25%, with differences under 50% off and 85% right in sign). Trends between faces are barely tested. No measured case had a halogen, a precursor or a large ligand, or was on Mo or a compound.", "In all 26 whole reactions that were checked against tabulated enthalpies (of metal halides, carbonyls and RuO₄), all four methods put the way from the gaseous precursor to the film too far uphill, by a mean 1.6 to 1.9 eV a molecule (47% to 57% of the mean size). Their spread doesn't show this error, and how it's shared among the steps is unknown.", "That check is of clean faces. Among spectators only two values were checked, water's binding among O on Ru and CO's barrier to burning among O on Rh (with 0.44 of a layer, against the measured 0.5), and the mean absolute error was 0.18 eV (20% of the mean size) in rev-vdW-DF2, 0.33 (37%) in r²SCAN+rVV10, 0.18 (21%) in optB88-vdW and 0.27 (30%) in RPBE. These are too few for a pass.", "A lower arrangement may exist. A fragment that is no step's reactant has seldom had such a start.", "Of 161 random states and tops on covered faces, a search twice as long from another seed found one lower by over 0.1 eV for 29 (18%), by 1.12 eV at most, and only a higher one for 25. It found one for 1 of the 2 that had none.", "In 14 random cases with no spin in the narrower cells, VASP's r²SCAN+rVV10 gave the saddles' heights over their two ends within 0.008 eV of this program's on average (1.0% of their mean size), and 0.04 eV at worst."], "search": "The learned potential PET-MAD relaxed 56 starts, and then 32 changes to the lowest. The starts brought the free molecule down onto the layer or into a hole in it, or took its poses from the clean face, so a lower form may lie behind a barrier. Another learned potential relaxed the lowest again. DFT relaxed 5 of the proposed structures.", "reaction": "Ru(EtCp)(dmpd)(g) → Ru(EtCp)(dmpd)*", "its_energy_eV": {"covered": {"rev-vdW-DF2": -1.43, "r²SCAN+rVV10": -1.79, "optB88-vdW": -1.45, "RPBE": 0.6, "range": "2.39 eV, 181% of their mean size (0.36 eV without RPBE)", "signs": "differ, but only by RPBE's"}, "clean": {"rev-vdW-DF2": -1.49, "r²SCAN+rVV10": -1.93, "optB88-vdW": -1.49, "RPBE": 0.62}}, "rise_from_the_clean_face_eV": {"rev-vdW-DF2": 0.06, "r²SCAN+rVV10": 0.14, "optB88-vdW": 0.04, "RPBE": -0.02, "range": "0.16 eV, of values near zero (0.10 eV without RPBE)", "signs": "too near zero to tell"}, "in_rev-vdW-DF2": {"bonded": "C to 1 Ru (×2); C to 2 Ru; H to 1 Ru", "bonded_on_the_clean_face": "C to 1 Ru (×2)", "bonds_to_the_slab_Å": {"C30–Ru(s)": [2.37], "C32–Ru(s)": [2.34, 2.51], "H33–Ru(s)": [1.94], "C34–Ru(s)": [2.33]}, "own_bonds_Å": {"Ru1–C2": 2.18, "Ru1–C5": 2.17, "C2–C5": 1.43, "C5–C6": 1.51, "Ru1–C10": 2.19, "C5–C10": 1.44, "Ru1–C12": 2.16, "C10–C12": 1.43, "Ru1–C13": 2.15, "C12–C13": 1.44, "C12–C16": 1.51, "C20–C24": 1.53, "Ru1–C27": 2.27, "C24–C27": 1.5, "Ru1–C28": 2.2, "C27–C28": 1.43, "Ru1–C30": 2.2, "C28–C30": 1.46, "Ru1–C32": 2.24, "C30–C32": 1.49, "C32–H33": 1.15, "Ru1–C34": 2.29, "C27–C34": 1.45, "C32–C34": 1.48}, "bader_charge_e": 0.03, "bader_charges_e": {"Ru1": 0.69, "C2": -0.12, "C5": -0.07, "C6": 0.03, "C10": -0.1, "C12": -0.07, "C13": -0.11, "C16": 0.04, "C20": 0.03, "C24": 0.06, "C27": -0.06, "C28": -0.11, "C30": -0.22, "C32": -0.25, "C34": -0.2}, "work_function_eV": {"the_layer_alone": 5.3, "with_it": 4.0}, "wavenumbers_cm-1": "25 35 43 53 66 80 88 109 129 146 157 183 183 208 212 231 241 261 297 330 344 364 394 405 423 431 434 443 508 521 544 550 600 608 678 727 753 766 770 809 829 833 850 852 897 902 908 916 958 965 971 981 993 999 1015 1018 1043 1044 1048 1124 1133 1160 1176 1206 1237 1265 1278 1291 1338 1343 1357 1360 1362 1371 1403 1419 1428 1429 1434 1442 1442 1448 1452 1467 1481 2420 2803 2926 2929 2935 2956 2983 2990 2994 3006 3008 3016 3018 3024 3044 3072 3082 3099 3117 3120", "to_the_nearest_spectators_Å": ["H25–H(l) 2.88", "H23–H(l) 3.07", "H31–H(l) 3.07"], "structure_Å": "Ru1 0.00 0.00 4.11; C2 -2.04 0.64 4.56; H3 -2.52 -0.06 5.23; H4 -2.67 0.95 3.72; C5 -1.11 1.62 5.03; C6 -1.14 3.03 4.47; H7 -1.82 3.65 5.06; H8 -1.52 3.03 3.43; H9 -0.14 3.50 4.47; C10 -0.03 1.26 5.90; H11 0.69 2.06 6.12; C12 0.39 -0.07 6.23; C13 -0.39 -1.21 5.84; H14 -1.46 -1.28 6.07; H15 0.12 -2.17 5.90; C16 1.74 -0.25 6.86; H17 1.63 -0.34 7.96; H18 2.42 0.59 6.65; H19 2.21 -1.18 6.51; C20 3.54 1.71 3.89; H21 2.84 2.00 4.68; H22 4.57 1.87 4.25; H23 3.40 2.39 3.03; C24 3.35 0.25 3.47; H25 4.05 0.02 2.64; H26 3.62 -0.44 4.29; C27 1.98 -0.07 2.99; C28 1.34 -1.35 3.01; H29 1.78 -2.26 3.41; C30 0.06 -1.29 2.32; H31 -0.73 -2.04 2.37; C32 -0.11 0.12 1.87; H33 -1.15 0.62 1.90; C34 1.10 0.85 2.29; H35 1.16 1.93 2.37; Ru(s) 0.05 -1.62 -0.02; Ru(s) -1.33 0.75 -0.03; Ru(s) 1.41 0.77 -0.02; H(l) 4.10 -2.38 1.05; H(l) 2.75 4.65 1.06; H(l) 0.01 -4.72 1.06"}, "run_times": ["a search for a fragment's layers with the learned potential PET-MAD (138 atoms): 2,236 s on 16 vCPUs (AMD EPYC).", "anneals by molecular dynamics, and relaxations with a learned potential, and not DFT (108 atoms): 97 s on one shared H100.", "relaxations with a learned potential, and not DFT, 2 runs (108 to 143 atoms): 1 to 2 s each on one shared H100.", "rev-vdW-DF2 relaxation of a slab in our DFT code, 10 runs (108 to 143 atoms): 61 to 1,405 s each on 16 vCPUs (AMD EPYC, Intel Xeon).", "rev-vdW-DF2 single point on a slab in our DFT code, with a search for lower electronic states, 4 runs (108 to 143 atoms): 52 to 972 s each on 16 vCPUs (AMD EPYC).", "a search for a fragment's poses with the learned potential PET-MAD (135 atoms): 786 s on 16 vCPUs (AMD EPYC).", "a search for a fragment's poses among spectators with the learned potential PET-MAD, 2 runs (143 atoms): 403 to 486 s each on 16 vCPUs (AMD EPYC).", "r²SCAN+rVV10 single point on a slab in our DFT code, with a search for lower electronic states, 2 runs (108 to 143 atoms): 416 to 609 s each on 16 vCPUs (AMD EPYC).", "optB88-vdW single point on a slab in our DFT code, with a search for lower electronic states, 2 runs (108 to 143 atoms): 87 to 249 s each on 16 vCPUs (AMD EPYC).", "RPBE single point on a slab in our DFT code, with a search for lower electronic states, 2 runs (108 to 143 atoms): 66 to 123 s each on 16 vCPUs (AMD EPYC).", "a run of our DFT code that needed more memory (143 atoms): 867 s on 16 vCPUs (AMD EPYC).", "rev-vdW-DF2 single point on a slab in our DFT code, with a search for lower electronic states (143 atoms): 499 s on 32 vCPUs (AMD EPYC).", "rev-vdW-DF2 force constants of an adsorbate by finite differences in our DFT code, 6 runs (143 atoms): 1,463 to 2,260 s each on 16 vCPUs (AMD EPYC)."]}